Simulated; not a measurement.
{"formula": "Pd4Ag4Au5", "space_group": "I4/m", "property": "plasma frequency and Fermi velocity", "method": {"name": "r²SCAN", "program": "The DFT code and BoltzTraP2 26.3.1", "known_error": "In our tests on 28 metals, its plasma frequencies missed the measured ones by 13% in the median and were mostly too high, most of all in the magnets Fe and FeSn, at 1.7 and 2.6 times the measured."}, "notes": ["BoltzTraP2 interpolated the bands from 2639 irreducible k-points. The sums over the Fermi surface are at 300 K, without spin–orbit coupling. The plasma frequency is Drude's, unscreened. All electrons are taken to have one mean free path λ, which isn't calculated. Correlations that make electrons heavier are left out."], "values": {"plasma_frequency_eV": 5.24, "rms_fermi_velocity_1e5_m_per_s": 7.8, "resistivity_times_mean_free_path_1e-16_ohm_m2": 15.1, "lowest_plasma_frequency_eV": 5.0, "highest_plasma_frequency_eV": 5.35, "resistivity_times_mean_free_path_along_best_axis_1e-16_ohm_m2": 14.6, "resistivity_times_mean_free_path_along_worst_axis_1e-16_ohm_m2": 16.0}, "structure": {"cell": {"a": 10.307, "c": 4.055}, "sites": [["Pd", "8h", 0.0739, 0.387, 0], ["Ag", "8h", 0.1548, 0.7671, 0], ["Au", "2a", 0, 0, 0], ["Au", "8h", 0.3019, 0.5362, 0]], "relaxed_in": "r²SCAN", "starting_structure": "a calculated one from the Alexandria database"}, "ground_state": {"method": "r²SCAN", "program": "dft", "energy_above_hull_meV_per_atom": 23, "magnetic_order": "none"}, "notes_on_the_results": {"notes": ["The plasma frequency is 5.35 eV in the ab plane and 5.00 along c, with a root mean square of 5.24. On their own k-mesh, these sums have 0.29 states per eV and atom at the Fermi level.", "The resistivity times λ is 14.6 × 10⁻¹⁶ Ω m² in the ab plane and 16.0 along c, with a harmonic mean of 15.1."]}, "run_times": {"this_property": ["r²SCAN single point with band energies, 13 runs (13 atoms, 320 k-points): from 13 s (bands at 56 k-points) to 56 s (bands at 660 k-points) on 16 vCPUs, summing to 6.3 min.", "BoltzTraP2, band interpolation and Boltzmann transport, 5 runs (13 atoms): from 15 s (8 bands, 143 irreducible k-points) to 57 s (8 bands, 2,639 irreducible k-points) on 4 vCPUs (AMD EPYC), summing to 2.2 min.", "Together these used 1.8 vCPU-hours."]}}